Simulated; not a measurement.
{"formula": "CrSnSbO6", "space_group": "P-31c", "property": "band gap and magnetic moments under pressure", "method": {"name": "r²SCAN+U (U = 1 eV on Cr), from cells of slightly less and more volume with the shape and atoms relaxed, at 0 K", "program": "dft", "known_error": "In our tests of r²SCAN on nine mostly stiff crystals without moments, the gap's dE/d ln V was on average 1.0 eV from the measured one and its dE/dP 7 meV per GPa, though a soft crystal's error per GPa can be many times that, and those tests say nothing of a magnet's slopes."}, "notes": ["The slopes leave out spin–orbit coupling, which can change them.", "The remaining notes are on the crystal's structure and ground state.", "In our tests on oxides, the gap in r²SCAN with a U missed measured ones by 0.5 eV on average, and was about as often too wide as too narrow.", "r²SCAN+U can choose the wrong magnetic order, or give one to a crystal that really has none."], "values": {"gap_slope_with_pressure_meV_per_GPa": 36.8, "gap_slope_with_log_volume_eV": -7.64, "least_direct_gap_slope_with_log_volume_eV": -7.78, "log_moment_slope_with_log_volume": 0.12, "hydrostatic_bulk_modulus_GPa": 208}, "structure": {"cell": {"a": 5.083, "c": 8.888}, "sites": [["Cr", "2c", "1/3", "2/3", 0.25], ["Sn", "2b", 0, 0, 0], ["Sb", "2d", "2/3", "1/3", 0.25], ["O", "12i", 0, 0.3425, 0.6302]], "relaxed_in": "r²SCAN+U (U = 1 eV on Cr)", "starting_structure": "a calculated one from the Alexandria database"}, "ground_state": {"method": "r²SCAN+U", "program": "dft", "energy_above_hull_meV_per_atom": 56, "band_gap_eV": 1.7, "band_gap_with_spin_orbit_eV": 1.71, "magnetic_order": "antiferromagnetic"}, "notes_on_the_results": {"notes": ["With 2% less and more volume (steps of 0.02 in ln V), and the shape and atoms relaxed, in the same magnetic order, the pressure changes by +4.34 and −3.96 GPa, which is a bulk modulus of 208 GPa. Each 1% of volume changes a by 0.26% and c by 0.48%.", "The r²SCAN+U gap changes by +153 meV when squeezed and by −152 meV when stretched, so dE/d ln V is −7.64 eV and dE/dP is 36.8 meV per GPa.", "The least direct gap changes by +156 meV when squeezed and by −155 meV when stretched, so its dE/d ln V is −7.78 eV and its dE/dP is 37.5 meV per GPa.", "The integral of the spin density's size, which is 0.35 μB per atom, changes by −0.24% when squeezed and by +0.25% when stretched, so d ln m/d ln V is 0.12.", "The remaining notes are on the crystal's structure and ground state.", "The crystal lies 56 meV per atom above another structure of this formula, one from the Materials Project in space group P4_2nm."]}, "run_times": {"this_property": ["r²SCAN+U relaxation in a fixed cell, 7 runs (36 atoms, 90 k-points, spin-polarised): from 61 s (3 steps) to 2.4 min (5 steps) on 16 vCPUs (Intel Xeon), summing to 11 min.", "r²SCAN+U single point with band energies, 3 runs (36 atoms, 90 k-points, bands at 56 k-points, spin-polarised): 77 s to 2.2 min each on 16 vCPUs (Intel Xeon), summing to 5.2 min.", "Together these used 4.3 vCPU-hours."]}}